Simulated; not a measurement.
{"formula": "Mg2Au8Sb", "space_group": "C2/m", "property": "optical response and colour of a metal", "method": {"name": "r²SCAN", "program": "dft", "known_error": "In our tests on 21 metals, its reflectance near 633 nm missed the measured one by 4 percentage points in the median, but by 19 to 28 in copper, TiN and AuAl₂, and in an earlier test by 38 in VN."}, "notes": ["The spectrum is that of independent particles, without local fields or spin–orbit coupling. The free electrons' damping isn't calculated, but taken as 0.1 eV. The transitions between bands are smeared by 0.1 eV, and their lifetimes, which would smooth peaks and dips, are left out.", "A reflectance is a flat surface's at normal incidence, and the colour is that of its mirror reflection in daylight. They and ε are means over polarisations. The film is free-standing and has that mean ε, and the sunlight is AM1.5G. The sphere is far smaller than the wavelength, and a value for a range is a mean over photon energy.", "r²SCAN puts the filled d bands of Au too high, so any transitions from them begin too low, in a true metal by some tenths of an eV.", "The lowest plasmon is taken as the first energy at which ε₁ rises through zero with an ε₂ under 2, or under 5 if that zero is sharp."], "structure": {"cell": {"a": 15.108, "b": 4.078, "c": 6.677, "beta": 103.51}, "sites": [["Mg", "4i", 0.2792, 0, 0.3432], ["Au", "4i", 0.1014, 0, 0.4669], ["Au", "4i", 0.1806, 0, 0.9162], ["Au", "4i", 0.3476, 0, 0.7805], ["Au", "4i", 0.4571, 0, 0.2812], ["Sb", "2a", 0, 0, 0]], "relaxed_in": "r²SCAN", "starting_structure": "a calculated one from the Alexandria database"}, "values": {"unscreened_plasma_energy_of_free_electrons_eV": 5.42, "least_unscreened_plasma_energy_over_polarisations_eV": 5.17, "polarisation_of_plasmon_and_onset": "none, as they are those of the mean ε", "lowest_plasmon_eV": null, "interband_onset_eV": null, "reflectance_percent": {"450 nm": 67, "550 nm": 73, "633 nm": 74, "650 nm": 75}, "permittivity_at_633_nm": {"ε1": -18, "ε2": 20}, "interband_ε2": {"0.5 eV": 105, "0.75 eV": 83, "1 eV": 63, "1.25 eV": 38, "1.5 eV": 32, "2 eV": 19, "3 eV": 8.1, "5 eV": 4.8}, "plasmonic_quality_−ε1/ε2_at_633_nm": 0.93, "colour_CIELAB": {"L*": 88, "a*": 0, "b*": 5, "C*": 5}, "sunlight_absorbed_by_an_opaque_piece_percent": 26, "daylight_through_a_10_nm_film_percent": 23, "width_of_hyperbolic_range_eV": 0.0, "absorption_of_a_small_sphere_in_water_um2_per_um3": {"400 to 700 nm": 16, "700 to 1350 nm": 2.9}, "mean_interband_ε2_from_800_to_2500_nm": 61}, "ground_state": {"method": "r²SCAN", "program": "dft", "energy_above_hull_meV_per_atom": 76, "magnetic_order": "none"}, "notes_on_the_results": {"notes": ["The free electrons' plasma energy is 5.42 eV (5.6 along b, 5.5 nearly perpendicular to the ab plane and 5.2 at 6° from a). The mean ε₁ first rises through zero at 9.19 eV, but with an ε₂ of 2.6 that is too damped to count as a plasmon. With such a loss a zero counts only if its width is under a fifth of its energy, and this one's width is more than that energy. The mean ε has no plasmon up to 22 eV.", "The mean ε₂ of the transitions between bands is already over 1 at 0.3 eV, the lowest energy that is looked at, so no onset is given.", "At 633 nm, depending on the polarisation, the reflectance runs from 72 to 76%, a contrast of 5 points by the unrounded values.", "The absorption of a small sphere of it in water has no strong, clear peak between 0.5 and 5 eV, but rises to 94 μm² per μm³ by 5 eV. The sphere's plasmon needs ε₁ near −3.5 and a small ε₂."]}, "run_times": {"this_property": ["r²SCAN single point with independent-particle optics (11 atoms, 336 k-points, 154 bands, k·p interpolation between the k-points): 41 s on 16 vCPUs (AMD EPYC)."]}}